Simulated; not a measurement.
{"formula": "Sb2TeSe2", "space_group": "R3m", "property": "core-level shift in X-ray photoemission", "of": {"line": "Sb 3d", "reference": "antimony, in space group 166"}, "method": {"name": "r²SCAN without spin–orbit coupling, with a core electron taken out of one atom in a supercell of 80 atoms, and the valence electrons relaxed (ΔSCF). Our own script subtracts the reference crystal's result", "program": "VASP 6.6.1, with our DFT code and pydefect 0.10.1 for a charged supercell's images", "known_error": "In our tests on 31 lines of mostly covalent crystals with a gap and no oxygen or halogen, it missed the measured shifts by 0.3 eV on average, usually too high, and by about 0.9 in diamond, AlN and ZnS, while in ionic oxides most shifts were about 1 eV too high."}, "notes": ["The hole leaves the supercell charged. The screening part includes a correction of +0.06 eV for its periodic images, with the electrons' permittivity of 16.6 to 30.3 that our DFT code gives in r²SCAN.", "Counted from the valence band's top, as the known error's measurements of such crystals are too, a shift tells as much of that top as of the atom's charge. Counted from the Fermi level, as most spectra are, the line would lie higher by up to that top's real distance from the conduction band. The top is r²SCAN's, whose error differs between kinds of state, so a small shift between two crystals with unlike tops may be the functional's.", "If the valence band's top is mainly of the p states of Te, spin–orbit coupling would raise it, and the shift with it, by tenths of an eV.", "The sites of Sb are numbered as the structure lists them, and a value without a site is the mean over its atoms.", "A positive shift is a higher binding energy than the reference's. The initial-state part is from the level's depth in the ground state, and the screening part is positive where the hole is screened less well than in the reference. Satellites, vibrations and surfaces are left out.", "The level's depth is from the crystal's own cell, and the screening part from two runs of the supercell with the same settings, with the hole and without. There the hole's atom is a species of its own, and the others may have softer PAW files.", "The reference was calculated at its measured structure.", "The remaining notes are on the crystal's structure and ground state.", "The ground state's two gaps alone don't show whether spin–orbit coupling has inverted the bands.", "Without spin–orbit coupling, a narrow gap in r²SCAN+rVV10 of a compound of Sb, Te, Hg or Tl can be too wide as well as too narrow.", "With spin–orbit coupling a gap in r²SCAN+rVV10 is usually too narrow, unless the bands are inverted, so it needn't be nearer the real one than the gap without."], "caution": "The crystal's structure or ground state is in some doubt; see the notes after the results.", "structure": {"cell": {"a": 4.116, "c": 29.679}, "sites": [["Sb", "3a", 0, 0, 0], ["Sb", "3a", 0, 0, 0.2097], ["Te", "3a", 0, 0, 0.3928], ["Se", "3a", 0, 0, 0.6041], ["Se", "3a", 0, 0, 0.8258]], "relaxed_in": "r²SCAN+rVV10", "starting_structure": "a calculated one from the Materials Project"}, "values": {"binding_energy_from_the_valence_band_top_eV": 528.69, "binding_energy_shift_eV": 0.49, "initial_state_part_eV": 0.13, "screening_part_eV": 0.35, "binding_energy_from_the_valence_band_top_by_site_eV": {"Sb1": 528.59, "Sb2": 528.79}, "binding_energy_shift_by_site_eV": {"Sb1": 0.39, "Sb2": 0.59}, "initial_state_part_by_site_eV": {"Sb1": 0.06, "Sb2": 0.2}, "screening_part_by_site_eV": {"Sb1": 0.32, "Sb2": 0.39}, "counted_from": "the valence band's top", "reference_counted_from": "the Fermi level"}, "ground_state": {"method": "r²SCAN+rVV10", "program": "our DFT code", "energy_above_hull_meV_per_atom": 9, "magnetic_order": "none"}, "notes_on_the_results": {"notes": ["The remaining notes are on the crystal's structure and ground state.", "Learned potentials relaxed some other structures of this formula and put them higher, and DFT didn't calculate them, so one may still be lower."]}, "run_times": {"this_property": ["Our DFT code, r²SCAN DFPT permittivity and Born charges with their ground state (5 atoms, 338 k-points, 3,267-point k-mesh for the density and further k-points of its own for the field's response): 82 s on 16 vCPUs (AMD EPYC).", "pydefect, image-charge correction: 1 s on 4 vCPUs (Intel Xeon).", "Its runs, timed or not, include those on its reference."]}}